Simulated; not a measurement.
{"formula": "Co3Si2", "space_group": "P-3m1", "property": "relaxed structure and formation energy", "method": {"name": "r²SCAN", "program": "dft", "known_error": "On alloys and other crystals with few anions or none in our tests, it missed measured formation enthalpies by 0.05 eV per atom and volumes by 1.5% on average. Its competing phases and elements may have used any of our builds. Put on one zero, their energies agreed within 0.13 meV per atom in nine of ten, but about one magnetic run in fifty ended in another state."}, "notes": ["A learned potential took the relaxation's first steps, and DFT finished it. No distortion of lower symmetry was looked for, except any that an order of spins or orbitals brings, so the crystal may be unstable against one.", "The hull is built from a list of measured and predicted phases of these elements, in the same method. Most of those were relaxed by a learned potential and then loosely by DFT, which in a few left the potential's cell as it was.", "In our tests the cohesive energies of 22 transition metals missed by 0.4 eV per atom on average, and a compound carries its elements' errors in proportion.", "The states at the Fermi level are averaged over about 0.1 eV.", "A label such as Co1 counts that element's sites, in the structure's order.", "The formation energy is relative to ferromagnetic fcc Co (lower in r²SCAN than its usual form) and diamond Si.", "r²SCAN puts the magnetic metals Cr, Fe and Co too low in energy beside many of their compounds, so one that has been made can seem unstable, most of all where that element is among its competing phases. In our tests, the formation energies of CoSb, Co₂P, Zr₂Co, HfCo₂, FeGe, FeSi and Cr₃Si lay about 0.1 to 0.2 eV per atom above measured ones, but those of Pt's alloys with Cr or Fe (CrPt₃, FePt, FePt₃ and Fe₃Pt) lay about as far below."], "values": {"formation_energy_eV_per_atom": -0.281, "energy_above_hull_meV_per_atom": 103, "cohesive_energy_eV_per_atom": 4.98, "band_gap_eV": 0.0, "states_at_fermi_level_per_eV_per_atom": 0.34, "unenhanced_sommerfeld_coefficient_mJ_per_K2_per_mol_of_atoms": 0.8, "density_g_per_cm3": 6.88, "volume_Å3_per_atom": 11.25, "magnetic_order": "none", "dimensions_of_bonding": 3, "is_polar": false, "nearest_neighbours_Å": {"Co–Si": 2.25}, "neighbours": {"Co1": "6 Si at 2.32 Å and 6 Co at 2.65 Å", "Co2": "5 Si (1 at 2.25, 3 at 2.26 and 1 at 2.40 Å) and 6 Co (3 at 2.65 and 3 at 2.68 Å)", "Si": "8 Co at 2.25 to 2.40 Å [cube]"}, "shortest_distances_of_other_pairs_Å": {"Si–Si": 2.77}, "lowest_mixture_of_other_formulas": [{"formula": "CoSi", "space_group": "P2_13", "share_of_atoms": 0.6, "formation_energy_eV_per_atom": -0.479, "structure_is_from": "the Materials Project"}, {"formula": "Co3Si", "space_group": "Fm-3m", "share_of_atoms": 0.4, "formation_energy_eV_per_atom": -0.24, "structure_is_by_analogy": true}], "energy_above_that_mixture_meV_per_atom": 103}, "structure": {"cell": {"a": 3.734, "c": 4.656}, "sites": [["Co", "1a", 0, 0, 0], ["Co", "2d", "1/3", "2/3", 0.3295], ["Si", "2d", "1/3", "2/3", 0.8133]], "relaxed_in": "r²SCAN", "before_relaxation": {"source": "a calculated one from the Alexandria database", "space_group": "P-3m1", "cell": {"a": 3.772, "c": 4.715}, "sites": [["Co", "1a", 0, 0, 0], ["Co", "2d", "1/3", "2/3", 0.3294], ["Si", "2d", "1/3", "2/3", 0.8119]]}}, "notes_on_the_results": {"notes": ["Another structure of this formula, one built by analogy in space group Cmcm, lies 5 meV per atom below the crystal. That structure has a formation energy of −0.286 eV per atom and 11.0 Å³ per atom, and is listed with 40 atoms in its primitive cell. On its own mesh of k-points, that structure's gap is zero in r²SCAN.", "The relaxed crystal is itself among the listed phases, one built by analogy with a form of Rh₃Si₂.", "No lower state came from starting with parallel or opposed spins."]}, "run_times": {"relaxation_and_ground_state": ["The learned potential PET-OMat, first guess at the structure, which DFT may not use (5 atoms): 16 s on 4 vCPUs (AMD EPYC).", "r²SCAN single point, 11 runs: from 4 s (5 atoms, 864 k-points, light settings) to 34 s (10 atoms, 432 k-points, spin-polarised, light settings) on 4 vCPUs, summing to 2.0 min.", "r²SCAN relaxation (5 atoms, 800 k-points, 6 steps): 13 s on 4 vCPUs (Intel Xeon Platinum 8259CL).", "r²SCAN single point with band energies (5 atoms, 972 k-points, bands at 394 k-points): 9 s on 4 vCPUs (Intel Xeon 6975P-C).", "Together these used 10 vCPU-minutes."]}}